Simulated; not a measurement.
{"formula": "GaPSe4", "space_group": "P-42c", "property": "orbital make-up of the electronic states", "method": {"name": "r²SCAN+rVV10, with Löwdin's projections of the states", "program": "our DFT code", "known_error": "In our tests on 61 crystals, our DFT code and VASP agreed within 0.05 eV on a centre and 1 point on a share nine times in ten, but another choice of orbitals often changes a share by 10 to 60% of itself, and typically moves a centre by 0.1 eV, or by 0.3 for an early metal's d and 0.7 for a metal's p."}, "notes": ["Our DFT code projects the states on free atoms' orbitals, made orthogonal by Löwdin's method, and our own script averages over energy, so counts and shares are approximate.", "A shell's centre is the mean energy of the middle 80% of its filled states, over all its element's atoms, and its marks are the means around their 10% and 90% points. Its count includes its share of the bonds, so a formally empty shell has one too.", "Energies are from the valence-band top, and states are counted down to −17 eV. A shell may have gaps between its marks, so its centre is a mean and needn't be a level. Weight in a distant band can pull a mark far out, and the centre too.", "The shares of the highest filled and the lowest empty state are means over any states that are degenerate with them. Those within 0.3 eV can differ, since a flatter band nearby can outweigh that state.", "The rest of the states lies in shells that aren't named, such as most elements' outer s, or in no orbital, as between the atoms.", "These states are calculated without spin–orbit coupling, which would split Se 4p.", "The remaining notes are on the crystal's structure and ground state.", "The gap in r²SCAN+rVV10 is typically 20 to 30% too narrow, by our tests."], "values": {"filled_shells": {"Ga 4s": {"electrons_per_atom": 1.0, "centre_eV": -6.92, "lower_mark_eV": -14.1, "upper_mark_eV": -4.3}, "Ga 4p": {"electrons_per_atom": 1.7, "centre_eV": null, "lower_mark_eV": null, "upper_mark_eV": -1.6}, "P 3p": {"electrons_per_atom": 2.9, "centre_eV": null, "lower_mark_eV": null, "upper_mark_eV": -3.3}, "Se 4p": {"electrons_per_atom": 4.3, "centre_eV": -2.37, "lower_mark_eV": -5.9, "upper_mark_eV": -0.5}}, "shares_within_0.3_eV_of_the_valence_band_top_percent": {"Se 4p": 96, "P 3p": 1, "the rest": 2}, "shares_within_0.3_eV_of_the_conduction_band_bottom_percent": {"Se 4p": 66, "Ga 4s": 5, "P 3p": 1, "Ga 4p": 1, "the rest": 27}, "shares_of_the_highest_filled_state_percent": {"Se 4p": 96, "Ga 4s": 1, "P 3p": 1, "the rest": 1}, "shares_of_the_lowest_empty_state_percent": {"Se 4p": 68, "Ga 4s": 5, "the rest": 27}}, "structure": {"cell": {"a": 6.111, "c": 8.85}, "sites": [["Ga", "2a", 0, 0, 0.25], ["P", "2b", 0.5, 0, 0.25], ["Se", "8n", 0.202, 0.2717, 0.6102]], "relaxed_in": "r²SCAN+rVV10", "starting_structure": "a calculated one, made by putting other elements into a structure from the Materials Project or the Crystallography Open Database and relaxing it with the learned potential PET-OMat"}, "ground_state": {"method": "r²SCAN+rVV10", "program": "our DFT code", "energy_above_hull_meV_per_atom": 13, "magnetic_order": "none"}, "notes_on_the_results": {"notes": ["Part of Ga 4p lies far down, among the s bands, which pull its lower mark down to −14.2 eV, and can pull its centre too, which comes out at −5.80 eV, so neither is given as a value.", "Part of P 3p lies far down, among the s bands, which pull its lower mark down to −13.1 eV, and can pull its centre too, which comes out at −6.29 eV, so neither is given as a value.", "The remaining notes are on the crystal's structure and ground state.", "The crystal lies 13 meV per atom above another structure of this formula, one built by analogy with a form of GaPS₄, in space group P2_1/c."]}, "run_times": {"this_property": ["Our DFT code, r²SCAN+rVV10 single point with density of states (12 atoms, 48 k-points, 567-point k-mesh for the density of states): 29 s on 16 vCPUs (AMD EPYC)."]}}